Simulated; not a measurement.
{"formula": "ScRhAu2", "space_group": "I4/mmm", "property": "orbital make-up of the electronic states", "method": {"name": "r²SCAN, with Löwdin's projections of the states", "program": "our DFT code", "known_error": "In our tests on 61 crystals, our DFT code and VASP agreed within 0.05 eV on a centre and 1 point on a share nine times in ten, but another choice of orbitals often changes a share by 10 to 60% of itself, and typically moves a centre by 0.1 eV, or by 0.3 for an early metal's d and 0.7 for a metal's p."}, "notes": ["Our DFT code projects the states on free atoms' orbitals, made orthogonal by Löwdin's method, and our own script averages over energy, so counts and shares are approximate.", "A shell's centre is the mean energy of the middle 80% of its filled states, over all its element's atoms, and its marks are the means around their 10% and 90% points. Its count includes its share of the bonds, so a formally empty shell has one too.", "Energies are from the Fermi level, and states are counted down to −12 eV, or −17 for Sc 3d. A shell may have gaps between its marks, so its centre is a mean and needn't be a level. Weight in a distant band can pull a mark far out, and the centre too.", "Densities of states are of both spins, and are converged to about 5%, except beside narrow peaks and in dips. Those at the Fermi level are averaged over about 0.1 eV, so beside a steep edge they take in its tail.", "The rest of the states lies in shells that aren't named, such as most elements' outer s, or in no orbital, as between the atoms. Most metals' empty p shells aren't projected on, so their neighbours' counts and shares take in part of that weight.", "The d shell of Sc is wide enough to take in part of the neighbours' states, so its weight in the filled states and at the Fermi level can be too high.", "These states are calculated without spin–orbit coupling, which would split Au 5d."], "values": {"filled_shells": {"Sc 3d": {"electrons_per_atom": 1.8, "centre_eV": -2.53, "lower_mark_eV": -5.8, "upper_mark_eV": -0.4}, "Rh 4d": {"electrons_per_atom": 8.6, "centre_eV": -1.72, "lower_mark_eV": -4.3, "upper_mark_eV": -0.5}, "Au 5d": {"electrons_per_atom": 9.6, "centre_eV": -4.73, "lower_mark_eV": -6.2, "upper_mark_eV": -2.5}}, "states_at_the_fermi_level_per_eV_per_atom": 0.29, "mean_states_per_eV_per_atom_in_ranges_from_the_fermi_level": {"−1.5 to 0 eV": 1.03, "−0.3 to 0 eV": 0.48, "0 to 0.3 eV": 0.24, "0 to 1.5 eV": 0.32}, "shares_at_the_fermi_level_percent": {"Sc 3d": 33, "Rh 4d": 29, "Au 5d": 7, "the rest": 32}, "states_at_the_fermi_level_per_eV_per_atom_of_its_element": {"Sc 3d": 0.38, "Rh 4d": 0.33, "Au 5d": 0.038}}, "structure": {"cell": {"a": 3.918, "c": 8.668}, "sites": [["Sc", "2a", 0, 0, 0], ["Rh", "2b", 0, 0, 0.5], ["Au", "4d", 0, 0.5, 0.25]], "relaxed_in": "r²SCAN", "starting_structure": "a calculated one from the Alexandria database"}, "ground_state": {"method": "r²SCAN", "program": "our DFT code", "energy_above_hull_meV_per_atom": 50, "magnetic_order": "none"}, "notes_on_the_results": {"notes": ["Within 1.5 eV of the Fermi level the density of states, per eV and atom and averaged over about 0.1 eV, is highest (1.44) at −1.10 eV. It stays above half of that from −2.58 to −0.23 eV, which reaches beyond those 1.5 eV. Within 1.5 eV of the Fermi level it is lowest (0.24) at +0.30 eV.", "The remaining notes are on the crystal's structure and ground state.", "The crystal lies 50 meV per atom above another structure of this formula, one from OQMD in space group P4/mmm."]}, "run_times": {"this_property": ["Our DFT code, r²SCAN single point with density of states (4 atoms, 10×10×10 k-mesh, 18×18×18 k-mesh for the density of states): 49 s on 4 vCPUs (Intel Xeon)."]}}